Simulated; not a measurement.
{"formula": "Sr2CoSbN", "space_group": "P4/mmm", "property": "magnetic ground state among collinear orders", "method": {"name": "r²SCAN", "program": "dft", "known_error": "On metals of V to Ni other than oxides and halides in our tests, it told rightly whether a magnet has a net moment or is an antiferromagnet in 82 of 96, made strong magnets' net moments 14% too large on average, and gave moments to 13 of 22 that have no magnetic order. Its competing phases and elements may have used any of our builds. Put on one zero, their energies agreed within 0.13 meV per atom in nine of ten, but about one magnetic run in fifty ended in another state."}, "notes": ["The moments are spins alone, and a site's is that within a sphere whose radius is about 0.4 of its atom's shortest bond.", "The values with spin–orbit coupling rest on a further run, with no atom moved and the spins started along c. All the others leave it out.", "Plain r²SCAN's moments in the antiferromagnetic metals that we tested were about right where the measured ones are large, but 1 to 2 μB too high where those are about 2 μB or less. Plain r²SCAN also gives moments, small or large, to many metals that have no magnetic order.", "r²SCAN puts the magnetic metals Cr, Fe and Co too low in energy beside many of their compounds, so this crystal's energy above the hull may be too high."], "caution": "Some of these results are doubtful; see the notes after them.", "values": {"magnetic_order": "antiferromagnetic", "kind_of_order_is_decided_in_this_method": true, "net_moment_μB_per_formula_unit": 0.0, "site_moments_μB": {"Co": [1.67, -1.67]}, "with_spin_orbit": {"sizes_of_spin_moments_μB": {"Co": 1.68}}, "without_it_on_the_same_k_points": {"sizes_of_spin_moments_μB": {"Co": 1.69}}, "list_of_orders": [{"order": "spins opposed in all of the Co–Co pairs at 3.68 Å and none at 5.62 Å", "energy_meV_per_magnetic_atom": -193}, {"order": "the ground state's order (spins opposed in all of the Co–Co pairs at 3.68 Å and all at 5.62 Å)", "energy_meV_per_magnetic_atom": -193}, {"order": "spins opposed in all of the Co–Co pairs at 3.68 Å and 1/4 at 5.62 Å", "energy_meV_per_magnetic_atom": -182}, {"order": "spins opposed in all of the Co–Co pairs at 3.68 Å and 3/4 at 5.62 Å", "energy_meV_per_magnetic_atom": -182}, {"order": "parallel spins", "energy_meV_per_magnetic_atom": 0}]}, "structure": {"cell": {"a": 5.666, "c": 3.603}, "sites": [["Sr", "2e", 0, 0.5, 0.5], ["Co", "1a", 0, 0, 0], ["Sb", "1c", 0.5, 0.5, 0], ["N", "1b", 0, 0, 0.5]], "relaxed_in": "r²SCAN", "starting_structure": "a calculated one from the Alexandria database"}, "ground_state": {"method": "r²SCAN", "program": "dft", "energy_above_hull_meV_per_atom": 71}, "notes_on_the_results": {"notes": ["By their coarse meshes of k-points, the list's energies can be several meV off.", "Spins are opposed in all of the Co–Co pairs at 3.60 Å. The spins form alternating (111) layers, 2.7 Å apart. The pairs that N bridges at over 140° are Co–N–Co at 3.60 Å (180°), all opposed.", "This is the lowest state found from 11 collinear starts. The list's distances and energies, per Co, are from rougher runs with fewer k-points, on the structure relaxed from parallel spins. With the two compared states relaxed and with the full k-points, this state lies 228 meV per Co below parallel spins. The order that is lowest in the list has no final run to set against this one, so the pattern of the opposed spins is in doubt. The list leaves out further states, from −165 up."]}}